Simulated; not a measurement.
{"formula": "Ti2Au3Zn3", "space_group": "R3m", "property": "orbital make-up of the electronic states", "method": {"name": "r²SCAN, with Löwdin's projections of the states", "program": "our DFT code", "known_error": "In our tests on 61 crystals, our DFT code and VASP agreed within 0.05 eV on a centre and 1 point on a share nine times in ten, but another choice of orbitals often changes a share by 10 to 60% of itself, and typically moves a centre by 0.1 eV, or by 0.3 for an early metal's d and 0.7 for a metal's p."}, "notes": ["Our DFT code projects the states on free atoms' orbitals, made orthogonal by Löwdin's method, and our own script averages over energy, so counts and shares are approximate.", "A shell's centre is the mean energy of the middle 80% of its filled states, over all its element's atoms, and its marks are the means around their 10% and 90% points. Its count includes its share of the bonds, so a formally empty shell has one too.", "In our tests against measurement (in arXiv:1505.05245 and arXiv:2007.11150), r²SCAN put the d states of Zn and Cd 1.6 to 3.2 eV too high.", "Energies are from the Fermi level, and states are counted down to −12 eV, or −17 for Ti 3d and Zn 3d. A shell may have gaps between its marks, so its centre is a mean and needn't be a level. Weight in a distant band can pull a mark far out, and the centre too.", "Densities of states are of both spins, and are converged to about 5%, except beside narrow peaks and in dips. Those at the Fermi level are averaged over about 0.1 eV, so beside a steep edge they take in its tail.", "The rest of the states lies in shells that aren't named, such as most elements' outer s, or in no orbital, as between the atoms. Most metals' empty p shells aren't projected on, so their neighbours' counts and shares take in part of that weight.", "These states are calculated without spin–orbit coupling, which would split Au 5d."], "structure": {"cell": {"a": 4.468, "c": 21.948}, "sites": [["Ti", "3a", 0, 0, 0], ["Ti", "3a", 0, 0, 0.4982], ["Au", "3a", 0, 0, 0.1248], ["Au", "3a", 0, 0, 0.3696], ["Au", "3a", 0, 0, 0.8787], ["Zn", "3a", 0, 0, 0.249], ["Zn", "3a", 0, 0, 0.6232], ["Zn", "3a", 0, 0, 0.7477]], "relaxed_in": "r²SCAN", "starting_structure": "a calculated one from the Alexandria database"}, "values": {"filled_shells": {"Ti 3d": {"electrons_per_atom": 3.2, "centre_eV": -2.04, "lower_mark_eV": -6.1, "upper_mark_eV": -0.3}, "Au 5d": {"electrons_per_atom": 9.6, "centre_eV": -5.39, "lower_mark_eV": -6.9, "upper_mark_eV": -4.0}, "Zn 3d": {"electrons_per_atom": 10.0, "centre_eV": -7.74, "lower_mark_eV": -8.1, "upper_mark_eV": -6.8}}, "states_at_the_fermi_level_per_eV_per_atom": 0.3, "mean_states_per_eV_per_atom_in_ranges_from_the_fermi_level": {"−1.5 to 0 eV": 0.5, "−0.3 to 0 eV": 0.43, "0 to 0.3 eV": 0.29, "0 to 1.5 eV": 0.9}, "shares_at_the_fermi_level_percent": {"Ti 3d": 66, "Au 5d": 8, "Zn 3d": 1, "the rest": 25}, "states_at_the_fermi_level_per_eV_per_atom_of_its_element": {"Ti 3d": 0.79, "Au 5d": 0.06, "Zn 3d": 0.006}}, "ground_state": {"method": "r²SCAN", "program": "our DFT code", "energy_above_hull_meV_per_atom": 30, "magnetic_order": "none"}, "notes_on_the_results": {"notes": ["Within 1.5 eV of the Fermi level the density of states, per eV and atom and averaged over about 0.1 eV, is highest (1.80) at +1.05 eV. It stays above half of that from +0.58 to +1.28 eV. Within 1.5 eV of the Fermi level it is lowest (0.27) at +0.10 eV."]}, "run_times": {"this_property": ["Our DFT code, r²SCAN single point with density of states (8 atoms, 9×9×9 k-mesh, 17×17×17 k-mesh for the density of states): 40 s on 16 vCPUs (AMD EPYC)."]}}